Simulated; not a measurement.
{"formula": "Zr2MoIr", "space_group": "P4/mmm", "property": "Mössbauer parameters", "of": {"nucleus": "193Ir"}, "method": {"name": "r²SCAN", "program": "dft", "known_error": "These runs use's own PAW data, which differ from the ground state's."}, "notes": ["Spin–orbit coupling is left out, which can move the gradients at and beside Ir. In our tests it moved some heavy elements' by next to nothing, and Bi's in Bi₂Se₃ by over half."], "structure": {"cell": {"a": 4.663, "c": 3.309}, "sites": [["Zr", "2e", 0, 0.5, 0.5], ["Mo", "1a", 0, 0, 0], ["Ir", "1c", 0.5, 0.5, 0]], "relaxed_in": "r²SCAN", "starting_structure": "a calculated one from the Alexandria database"}, "values": {"sites": {"Ir": {"isomer_shift_mm_per_s": 1.48, "quadrupole_splitting_mm_per_s": 4.07, "Vzz_1e21_V_per_m2": 26.4, "asymmetry": 0, "Vzz_axis": "along c"}}}, "ground_state": {"method": "r²SCAN", "program": "dft", "energy_above_hull_meV_per_atom": 45, "magnetic_order": "none"}, "notes_on_the_results": {"notes": ["The parameters are for atoms at rest. Velocities are for the γ ray of 73 keV. The splitting has the sign of eQVzz, for the ground level's tabulated quadrupole moment Q of +751 mb (Stone, IAEA, INDC(NDS)-0833, 2021).", "By Löwdin's projections in the DFT code, Ir's d orbitals hold 7.97 electrons, and dxy + dx²−y² − (dxz + dyz)/2 − dz² is 0.00, with z along the axis of Vzz. These counts move charge from anions to cations, so they compare only between sites with like neighbours, and to about 0.03 electron. A positive imbalance makes Vzz more positive, but uneven p orbitals, which aren't counted, often outweigh it.", "The isomer shift is against Ir metal, from the density at the nucleus by a straight line that is fitted to the measured shifts of 7 sites. So few sites make the known error itself unsure, and five of them are complex ions, which we calculated in salts of our own choice.", "The remaining notes are on the crystal's structure and ground state.", "Another structure of this formula, one built by analogy with a form of Hf₂MoIr, in space group Fm-3m, lies 13 meV per atom below the crystal."]}, "run_times": {"this_property": ["r²SCAN single point with electric field gradients (4 atoms, 13,872 k-points): 1.8 min on 4 vCPUs (Intel Xeon).", "r²SCAN single point with electric field gradients on a coarser k-mesh as a check (4 atoms, 5,408 k-points): 22 s on 4 vCPUs (Intel Xeon).", "r²SCAN single point (4 atoms, 2,744 k-points): 15 s on 4 vCPUs (AMD EPYC).", "Together these used 9.7 vCPU-minutes."]}}